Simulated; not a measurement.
{"formula": "TiNbGa", "space_group": "P6_3/mmc", "property": "optical response and colour of a metal", "method": {"name": "r²SCAN", "program": "dft", "known_error": "In our tests on 21 metals, its reflectance near 633 nm missed the measured one by 4 percentage points in the median, but by 19 to 28 in copper, TiN and AuAl₂, and in an earlier test by 38 in VN."}, "notes": ["The spectrum is that of independent particles, without local fields or spin–orbit coupling. The free electrons' damping isn't calculated, but taken as 0.1 eV. The transitions between bands are smeared by 0.1 eV, and their lifetimes, which would smooth peaks and dips, are left out.", "A reflectance is a flat surface's at normal incidence, and the colour is that of its mirror reflection in daylight. They and ε are means over polarisations. The film is free-standing and has that mean ε, and the sunlight is AM1.5G. The sphere is far smaller than the wavelength, and a value for a range is a mean over photon energy. The dip is the lowest clear local minimum from 390 to 750 nm, and its place is only rough.", "The lowest plasmon is taken as the first energy at which ε₁ rises through zero with an ε₂ under 2, or under 5 if that zero is sharp. The strongest peak of energy loss can lie far higher. Over 8 eV ε₁ often grazes zero, so the plasmon can be many eV wide, and another zero could have counted. Its energy hasn't been tested against measurement."], "structure": {"cell": {"a": 4.564, "c": 5.404}, "sites": [["Ti", "2c", "1/3", "2/3", 0.25], ["Nb", "2a", 0, 0, 0], ["Ga", "2d", "1/3", "2/3", 0.75]], "relaxed_in": "r²SCAN", "starting_structure": "a calculated one from the Alexandria database"}, "values": {"unscreened_plasma_energy_of_free_electrons_eV": 3.4, "least_unscreened_plasma_energy_over_polarisations_eV": 2.91, "polarisation_of_plasmon_and_onset": "along c", "lowest_plasmon_eV": 18.39, "interband_onset_eV": null, "reflectance_percent": {"450 nm": 55, "550 nm": 56, "633 nm": 56, "650 nm": 55}, "permittivity_at_633_nm": {"ε1": 7.8, "ε2": 30}, "dip_in_reflectance": {"wavelength_nm": 690, "reflectance_percent": 53}, "interband_ε2": {"0.5 eV": 68, "0.75 eV": 38, "1 eV": 35, "1.25 eV": 35, "1.5 eV": 26, "2 eV": 31, "3 eV": 16, "5 eV": 10}, "colour_CIELAB": {"L*": 80, "a*": -1, "b*": 2, "C*": 2}, "sunlight_absorbed_by_an_opaque_piece_percent": 42, "daylight_through_a_10_nm_film_percent": 17, "width_of_hyperbolic_range_eV": 0.0, "absorption_of_a_small_sphere_in_water_um2_per_um3": {"400 to 700 nm": 12, "700 to 1350 nm": 4.3}, "mean_interband_ε2_from_800_to_2500_nm": 38}, "ground_state": {"method": "r²SCAN", "program": "dft", "energy_above_hull_meV_per_atom": 0, "magnetic_order": "none"}, "notes_on_the_results": {"notes": ["The free electrons' plasma energy is 3.40 eV (2.9 across c and 4.2 along c). The plasmon is given for light polarised along c, where the crystal conducts best. That polarisation's ε₁ first rises through zero at 1.58 eV, but with an ε₂ of 19 that is too damped to count as a plasmon. The lowest zero that is sharp, or has little loss, is the plasmon at 18.39 eV.", "Up to 8 eV, the mean ε₂ of the transitions between bands has a local peak of 9.5 at 6.2 eV. For light polarised along c, the ε₂ of the transitions between bands is already over 1 at 0.3 eV, the lowest energy that is looked at, so no onset is given. A clear window, in which it stays under 1 just above the plasmon, is looked for only where the plasmon lies under 5 eV.", "At 633 nm, by axis, ε is 7.0 + 35i across c and 9.3 + 20i along c. Depending on the polarisation, it reflects 60% across c and 49% along c, a contrast of 11 points.", "The absorption of a small sphere of it in water has no strong, clear peak between 0.5 and 5 eV, but rises to 58 μm² per μm³ by 5 eV. The sphere's plasmon needs ε₁ near −3.5 and a small ε₂.", "From 0.39 eV to 1.57 eV, ε₁ is negative for one polarisation and positive for another, and that is the widest of several such stretches. But to count as hyperbolic it has to be larger in size than ε₂ in both, and no such range is 0.05 eV wide. Within that stretch it comes nearest at 0.80 eV, where ε is 15 + 30i across c and −27 + 52i along c."]}, "run_times": {"this_property": ["r²SCAN single point with independent-particle optics (6 atoms, 800 k-points, 50 empty bands): 7.2 min on 4 vCPUs (AMD EPYC)."]}}